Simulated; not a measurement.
{"formula": "ZrNb4Mo5", "space_group": "P4/mmm", "property": "relaxed structure and formation energy", "method": {"name": "r²SCAN", "program": "dft", "known_error": "On alloys and other crystals with few anions or none in our tests, it missed measured formation enthalpies by 0.05 eV per atom and volumes by 1.5% on average. Its competing phases and elements may have used any of our builds. Put on one zero, their energies agreed within 0.13 meV per atom in nine of ten, but about one magnetic run in fifty ended in another state."}, "notes": ["A learned potential took the relaxation's first steps, and DFT finished it. No distortion of lower symmetry was looked for, except any that an order of spins or orbitals brings, so the crystal may be unstable against one.", "The hull is built from a list of measured and predicted phases of these elements, in the same method. Most of those were relaxed by a learned potential and then loosely by DFT, which in a few left the potential's cell as it was.", "In our tests the cohesive energies of 22 transition metals missed by 0.4 eV per atom on average, and a compound carries its elements' errors in proportion.", "The states at the Fermi level are averaged over about 0.1 eV.", "A label such as Nb1 counts that element's sites, in the structure's order.", "The formation energy is relative to ω-Zr (lower in r²SCAN than its usual form), bcc Nb and bcc Mo.", "Our list of phases has no other structure of this formula, so none was compared."], "values": {"formation_energy_eV_per_atom": -0.078, "energy_above_hull_meV_per_atom": 47, "cohesive_energy_eV_per_atom": 6.04, "band_gap_eV": 0.0, "states_at_fermi_level_per_eV_per_atom": 0.77, "unenhanced_sommerfeld_coefficient_mJ_per_K2_per_mol_of_atoms": 1.8, "density_g_per_cm3": 9.2, "volume_Å3_per_atom": 17.02, "magnetic_order": "none", "dimensions_of_bonding": 3, "is_polar": false, "nearest_neighbours_Å": {"Nb–Mo": 2.77, "Zr–Mo": 2.88}, "neighbours": {"Zr": "8 Mo at 2.88 Å, 4 Zr at 3.24 Å and 2 Nb at 3.31 Å", "Nb1": "8 Mo (4 at 2.77 and 4 at 2.80 Å), 5 Nb (1 at 3.22 and 4 at 3.24 Å) and 1 Zr at 3.31 Å", "Nb2": "8 Mo at 2.79 Å and 6 Nb (1 at 3.20, 1 at 3.22 and 4 at 3.24 Å)", "Mo1": "8 Nb at 2.79 Å and 6 Mo (2 at 3.20 and 4 at 3.24 Å)", "Mo2": "4 Nb at 2.77 Å, 4 Zr at 2.88 Å and 5 Mo (1 at 3.18 and 4 at 3.24 Å)", "Mo3": "8 Nb (4 at 2.79 and 4 at 2.80 Å) and 6 Mo (1 at 3.18, 1 at 3.20 and 4 at 3.24 Å)"}, "lowest_mixture_of_other_formulas": [{"formula": "Nb5Mo4", "space_group": "P-3m1", "share_of_atoms": 0.72, "formation_energy_eV_per_atom": -0.125, "structure_is_by_analogy": true}, {"formula": "ZrMo2", "space_group": "Fd-3m", "share_of_atoms": 0.27, "formation_energy_eV_per_atom": -0.13, "structure_is_from": "the Materials Project"}, {"formula": "Zr", "share_of_atoms": 0.01}], "energy_above_that_mixture_meV_per_atom": 47}, "structure": {"cell": {"a": 3.236, "c": 16.258}, "sites": [["Zr", "1a", 0, 0, 0], ["Nb", "2g", 0, 0, 0.2035], ["Nb", "2g", 0, 0, 0.4015], ["Mo", "1d", 0.5, 0.5, 0.5], ["Mo", "2h", 0.5, 0.5, 0.1079], ["Mo", "2h", 0.5, 0.5, 0.3033]], "relaxed_in": "r²SCAN", "before_relaxation": {"source": "a calculated one from the Alexandria database", "space_group": "P4/mmm", "cell": {"a": 3.247, "c": 16.347}, "sites": [["Zr", "1a", 0, 0, 0], ["Nb", "2g", 0, 0, 0.2037], ["Nb", "2g", 0, 0, 0.4016], ["Mo", "1d", 0.5, 0.5, 0.5], ["Mo", "2h", 0.5, 0.5, 0.1077], ["Mo", "2h", 0.5, 0.5, 0.3033]]}}, "notes_on_the_results": {"notes": ["No lower state came from starting with parallel or opposed spins."]}, "run_times": {"relaxation_and_ground_state": ["The learned potential PET-MAD, first guess at the structure, which DFT may not use (10 atoms): 12 s on 4 vCPUs (AMD EPYC).", "r²SCAN single point, 16 runs (10 atoms): from 12 s (50 k-points, spin-polarised) to 29 s (256 k-points, spin-polarised, light settings) on 4 vCPUs (AMD EPYC), summing to 5.5 min.", "r²SCAN single point, 4 runs (20 atoms, 128 k-points, spin-polarised, light settings): 8 to 20 s each on 16 vCPUs (AMD EPYC), summing to 59 s.", "r²SCAN relaxation, 2 runs (10 atoms): 6 s (256 k-points, 5 steps) and 13 s (484 k-points, 4 steps) on 16 vCPUs (AMD EPYC).", "r²SCAN single point with band energies (10 atoms, 288 k-points, bands at 141 k-points): 13 s on 16 vCPUs (AMD EPYC).", "Together these used 47 vCPU-minutes."]}}